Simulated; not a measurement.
{"formula": "C14H10N2O2", "space_group": "P-1", "property": "band gap", "method": {"name": "HSE06, without phonons or spin–orbit coupling, but for the values that name the coupling", "program": "dft", "known_error": ""}, "notes": ["HSE06's band edges were sought on its k-mesh, at points where the ground state's bands lie at or near their edges, and where its own levels pointed to a narrower gap. So a place that symmetry doesn't fix is usually taken from those bands, and is only rough.", "Coordinates of k are in the reciprocal axes of the conventional cell."], "structure": {"cell": {"a": 8.011, "b": 8.831, "c": 8.896, "alpha": 120.05, "beta": 100.33, "gamma": 89.68}, "sites": [["C", "2i", 0.0177, 0.2023, 0.306], ["C", "2i", 0.0393, 0.7059, 0.7815], ["C", "2i", 0.0525, 0.9647, 0.7564], ["C", "2i", 0.1679, 0.7845, 0.9313], ["C", "2i", 0.222, 0.3358, 0.9237], ["C", "2i", 0.2397, 0.9535, 0.993], ["C", "2i", 0.2652, 0.2098, 0.9854], ["C", "2i", 0.2944, 0.3016, 0.7624], ["C", "2i", 0.3087, 0.7814, 0.4524], ["C", "2i", 0.3693, 0.0708, 0.1379], ["C", "2i", 0.3819, 0.2246, 0.1258], ["C", "2i", 0.3975, 0.6351, 0.618], ["C", "2i", 0.4143, 0.789, 0.601], ["C", "2i", 0.4705, 0.0653, 0.2778], ["H", "2i", 0.0192, 0.4255, 0.2697], ["H", "2i", 0.0098, 0.0435, 0.6979], ["H", "2i", 0.083, 0.3349, 0.8938], ["H", "2i", 0.1194, 0.2622, 0.422], ["H", "2i", 0.2137, 0.7197, 0.0046], ["H", "2i", 0.2528, 0.1688, 0.65], ["H", "2i", 0.2539, 0.3945, 0.7197], ["H", "2i", 0.2705, 0.467, 0.0358], ["H", "2i", 0.4337, 0.317, 0.7942], ["H", "2i", 0.4595, 0.9532, 0.2953], ["O", "2i", 0.2986, 0.5054, 0.5186], ["O", "2i", 0.4965, 0.3645, 0.2403], ["N", "2i", 0.1795, 0.0413, 0.9034], ["N", "2i", 0.223, 0.7767, 0.3297]], "relaxed_in": "r²SCAN+rVV10", "starting_structure": "a measured one from the Crystallography Open Database"}, "values": {"band_gap_eV": 2.46, "gap_type": "indirect, but nearly direct", "valence_top_at": "zone-boundary point k = (0.5, 0.5, −0.5)", "conduction_bottom_at": "near k = (−0.32, 0.07, 0.47)", "least_direct_gap_eV": 2.48, "least_direct_gap_at": "zone-boundary point k = (0.5, 0, −0.5)", "band_gap_with_spin_orbit_eV": 2.46}, "ground_state": {"method": "r²SCAN+rVV10", "program": "dft", "energy_above_hull_meV_per_atom": 248, "band_gap_eV": 1.89, "magnetic_order": "none"}, "notes_on_the_results": {"notes": ["Spin–orbit coupling doesn't change the gap in r²SCAN on this structure, and so is taken not to change HSE06's.", "The remaining notes are on the crystal's structure and ground state.", "Its volume ends 7% smaller than in the measured structure from which it began. The calculation leaves out thermal and zero-point expansion."]}, "run_times": {"this_property": ["HSE06 single point with band energies (56 atoms, 3×3×3 k-mesh, bands at 9 k-points): 43 s on 32 vCPUs (Intel Xeon).", "r²SCAN single point, 2 runs (56 atoms): 8 s (3×3×3 k-mesh) and 28 s (80 k-points) on 16 vCPUs (Intel Xeon).", "r²SCAN single point with band energies, 2 runs (56 atoms, 3×3×3 k-mesh): 25 s (bands at 108 k-points) and 38 s (bands at 60 k-points) on 16 vCPUs (Intel Xeon).", "r²SCAN+SOC single point with band energies (56 atoms, 3×3×3 k-mesh, with a search for the band edges over many further k-points): 32 s on 16 vCPUs (Intel Xeon).", "Together these used 58 vCPU-minutes.", "Of these, the runs added for a study of the band edges with spin–orbit coupling (methods run: r²SCAN, r²SCAN+SOC) used 35 vCPU-minutes.", "A calculation may also rest on runs that weren't added for it."]}}